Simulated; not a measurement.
{"material": "amorphous Ga₀.₉Ta₀.₁O₁.₆ on monolayer MoSe₂", "family": "amorphous insulators on monolayer channels", "design": {"channel": "MoSe2", "host": "Ga", "guest": "Ta", "share": 0.1, "nitrogen": 0}, "what": "one cell of amorphous Ga₀.₉Ta₀.₁O₁.₆", "formula": "Ga41Ta5O74", "method": "Quenched from the melt with the learned potential PET-MAD, which also gave the vibrations, and relaxed with its cell in r²SCAN (our DFT code). The gap with vibrations is from one snapshot, so its difference from the gap at rest is noisy. A gap is at Γ. It passes over one filled level for every 20 anions, and up to as many empty ones that are spread over fewer than ten atoms. The optical permittivity is from r²SCAN in VASP.", "check_against_measurements": {"summary": "This method failed its check, against 20 barriers for holes by photoemission on MoS₂ and WS₂ of one or more layers. A change of insulator was 1.31 eV off (root mean square), where 0.5 was allowed and predicting no change gives 1.28. The values were 1.0 eV off, and the worst, one each of TiO₂ and ZnO, 2.5 eV. Three changes of channel on silica were 0.95 eV off, against 0.57. Six conduction edges by internal photoemission were from 0.4 eV too low to 1.4 eV too high. These figures are from before hydrogen was tethered to the anions in the melt. The channel's gap, which the barrier for electrons subtracts, is unchecked, as are the density, the permittivity and the bonds.", "properties": {}}, "caveats": ["By our own rule, a cell is partly crystallised if its cations' strongest Bragg peak is over half a perfect crystal's. Glassy ones have 0.15 to 0.4 of it, and some lie between.", "The hybrid's gaps of these glasses can miss those of real films by about 2 eV either way. Silica's is 9.9 eV against a measured 8.9 (Afanas'ev and Stesmans, 2000)."], "quench_ps": 15.0, "partly_crystallised": false, "density_g_cm3": 5.455, "optical_permittivity_zz": 3.481, "gap_ev": {"r2scan": 3.037, "hse06": 4.192, "dielectric_dependent_pbe0": 5.308, "dielectric_dependent_pbe0_with_vibrations": 5.18}, "cations": {"Ga": {"anions_around": 4.537, "median_bond_angstrom": 1.896}, "Ta": {"anions_around": 5.8, "median_bond_angstrom": 1.981}}, "largest_force_left_ev_angstrom": 0.058, "structure_from_learned_potential": {"lattice_angstrom": [[11.476, 0.0, 0.0], [0.0, 11.476, 0.0], [0.0, 0.0, 11.476]], "sites_fractional": [["O", 0.0286, 0.4153, 0.1312], ["Ga", 0.5787, 0.4056, 0.3214], ["Ga", 0.8751, 0.7061, 0.1681], ["Ga", 0.4313, 0.5005, 0.1217], ["Ta", 0.7687, 0.6349, 0.6318], ["O", 0.2194, 0.6451, 0.3061], ["O", 0.3227, 0.1339, 0.0313], ["O", 0.8843, 0.0032, 0.4268], ["O", 0.9034, 0.2959, 0.279], ["Ga", 0.2717, 0.288, 0.0739], ["O", 0.224, 0.5356, 0.7606], ["Ga", 0.7921, 0.4263, 0.8509], ["O", 0.3872, 0.3791, 0.7246], ["O", 0.7096, 0.4275, 0.4054], ["Ga", 0.2554, 0.9095, 0.5952], ["Ga", 0.9975, 0.7063, 0.4479], ["O", 0.9132, 0.4106, 0.4993], ["Ga", 0.4509, 0.1129, 0.9274], ["O", 0.2972, 0.0654, 0.6513], ["Ga", 0.5534, 0.9557, 0.1738], ["O", 0.1211, 0.0088, 0.5484], ["O", 0.9902, 0.5772, 0.343], ["O", 0.3118, 0.4019, 0.1924], ["O", 0.7793, 0.1979, 0.4832], ["O", 0.3139, 0.4911, 0.479], ["O", 0.8141, 0.7074, 0.0164], ["Ga", 0.9018, 0.165, 0.384], ["O", 0.0483, 0.8259, 0.3428], ["Ga", 0.5905, 0.3454, 0.0028], ["O", 0.4225, 0.8869, 0.6241], ["O", 0.4232, 0.3799, 0.0009], ["O", 0.6689, 0.9692, 0.0559], ["Ga", 0.7231, 0.4812, 0.1225], ["O", 0.5258, 0.715, 0.4264], ["O", 0.9152, 0.6363, 0.7113], ["O", 0.2116, 0.365, 0.94], ["O", 0.1067, 0.6295, 0.548], ["O", 0.9956, 0.2768, 0.9636], ["Ga", 0.306, 0.3739, 0.359], ["Ga", 0.2594, 0.6493, 0.4834], ["O", 0.07, 0.1841, 0.7314], ["O", 0.0524, 0.1981, 0.441], ["Ta", 0.9723, 0.2432, 0.1396], ["Ga", 0.5853, 0.5996, 0.8923], ["Ga", 0.4971, 0.7554, 0.5766], ["O", 0.4322, 0.5832, 0.8481], ["Ga", 0.9688, 0.9665, 0.5592], ["Ga", 0.1709, 0.1571, 0.6098], ["Ga", 0.0577, 0.7216, 0.6834], ["O", 0.1773, 0.324, 0.5819], ["O", 0.7769, 0.1233, 0.8594], ["O", 0.3092, 0.7671, 0.9069], ["O", 0.6276, 0.2818, 0.6097], ["Ga", 0.0761, 0.448, 0.9753], ["O", 0.7181, 0.4866, 0.6294], ["O", 0.2302, 0.005, 0.2699], ["Ga", 0.2762, 0.4443, 0.6295], ["Ga", 0.4591, 0.0375, 0.6783], ["O", 0.83, 0.6489, 0.4768], ["O", 0.1413, 0.4133, 0.3433], ["O", 0.1438, 0.2158, 0.1594], ["O", 0.8607, 0.314, 0.7602], ["Ga", 0.7214, 0.1134, 0.0099], ["Ga", 0.1506, 0.1389, 0.311], ["O", 0.4952, 0.0977, 0.5095], ["Ga", 0.8447, 0.5114, 0.3763], ["Ga", 0.6448, 0.1351, 0.5439], ["O", 0.7921, 0.575, 0.2269], ["O", 0.4662, 0.9754, 0.8435], ["O", 0.7918, 0.8778, 0.8551], ["O", 0.2825, 0.2072, 0.3764], ["Ta", 0.4861, 0.7154, 0.2689], ["O", 0.4299, 0.9352, 0.0673], ["Ga", 0.3365, 0.4482, 0.8656], ["O", 0.394, 0.6585, 0.1192], ["Ga", 0.3075, 0.68, 0.7636], ["Ga", 0.5341, 0.3147, 0.7314], ["O", 0.5891, 0.5345, 0.0409], ["Ta", 0.9493, 0.1864, 0.8335], ["O", 0.2523, 0.8118, 0.4629], ["O", 0.5808, 0.7611, 0.9305], ["O", 0.7385, 0.589, 0.8294], ["Ga", 0.4459, 0.8463, 0.931], ["O", 0.6386, 0.0173, 0.6539], ["Ga", 0.2857, 0.9888, 0.1188], ["Ga", 0.9557, 0.9154, 0.8498], ["O", 0.577, 0.1833, 0.0047], ["Ga", 0.8956, 0.6567, 0.8812], ["O", 0.8411, 0.1583, 0.0971], ["Ga", 0.9425, 0.935, 0.2877], ["O", 0.6032, 0.8023, 0.1979], ["O", 0.465, 0.3164, 0.3804], ["O", 0.2013, 0.8448, 0.1218], ["O", 0.4782, 0.1737, 0.7786], ["Ga", 0.4374, 0.1529, 0.3717], ["O", 0.0228, 0.661, 0.1465], ["O", 0.3736, 0.6565, 0.6156], ["Ga", 0.7137, 0.8297, 0.992], ["O", 0.6247, 0.3601, 0.1745], ["O", 0.5007, 0.5389, 0.2688], ["O", 0.014, 0.7696, 0.8494], ["O", 0.9656, 0.8093, 0.5762], ["Ga", 0.0612, 0.3602, 0.4716], ["O", 0.6401, 0.7332, 0.649], ["O", 0.5178, 0.0801, 0.2578], ["Ga", 0.7633, 0.3527, 0.5473], ["O", 0.8427, 0.8555, 0.201], ["O", 0.9064, 0.0083, 0.7048], ["Ga", 0.2125, 0.8356, 0.3023], ["O", 0.1876, 0.5644, 0.0539], ["O", 0.9947, 0.088, 0.2496], ["O", 0.3783, 0.8309, 0.2755], ["Ga", 0.2543, 0.7115, 0.0502], ["O", 0.6159, 0.3929, 0.8442], ["Ta", 0.112, 0.5454, 0.2228], ["Ga", 0.7497, 0.0002, 0.7589], ["O", 0.9958, 0.0448, 0.922], ["O", 0.7668, 0.3808, 0.0059], ["O", 0.199, 0.7975, 0.7045], ["O", 0.9485, 0.5084, 0.9049]]}, "structure_after_r2scan": {"lattice_angstrom": [[11.425, 0.065, 0.079], [0.065, 11.434, 0.025], [0.079, 0.025, 11.53]], "sites_fractional": [["O", 0.0315, 0.4159, 0.1321], ["Ga", 0.5784, 0.4059, 0.3185], ["Ga", 0.879, 0.7055, 0.1665], ["Ga", 0.4258, 0.5036, 0.1204], ["Ta", 0.7705, 0.6347, 0.6303], ["O", 0.2231, 0.6447, 0.3065], ["O", 0.3231, 0.1349, 0.0326], ["O", 0.8848, 0.0035, 0.428], ["O", 0.8985, 0.2996, 0.2769], ["Ga", 0.271, 0.2896, 0.0742], ["O", 0.2216, 0.5377, 0.7611], ["Ga", 0.7929, 0.4267, 0.8513], ["O", 0.3845, 0.3793, 0.726], ["O", 0.7055, 0.4333, 0.4044], ["Ga", 0.2581, 0.9092, 0.5955], ["Ga", 0.9987, 0.7049, 0.4465], ["O", 0.9094, 0.4112, 0.4977], ["Ga", 0.4526, 0.1115, 0.9289], ["O", 0.299, 0.0639, 0.656], ["Ga", 0.5538, 0.953, 0.1726], ["O", 0.1231, 0.0106, 0.5509], ["O", 0.9914, 0.5777, 0.3406], ["O", 0.3014, 0.4093, 0.1935], ["O", 0.7745, 0.2006, 0.4784], ["O", 0.3142, 0.4883, 0.481], ["O", 0.8174, 0.7079, 0.0165], ["Ga", 0.8989, 0.1662, 0.3815], ["O", 0.0511, 0.8268, 0.3444], ["Ga", 0.5902, 0.3453, 0.0053], ["O", 0.4247, 0.8854, 0.6247], ["O", 0.4207, 0.38, 0.0048], ["O", 0.6706, 0.9671, 0.0549], ["Ga", 0.7237, 0.4814, 0.1208], ["O", 0.5255, 0.7141, 0.4236], ["O", 0.9166, 0.6331, 0.7092], ["O", 0.2106, 0.3639, 0.94], ["O", 0.1088, 0.6281, 0.5459], ["O", 0.9971, 0.2767, 0.9673], ["Ga", 0.3052, 0.3735, 0.3602], ["Ga", 0.2626, 0.6488, 0.4836], ["O", 0.0739, 0.1828, 0.7387], ["O", 0.0482, 0.1991, 0.4387], ["Ta", 0.9713, 0.2436, 0.1404], ["Ga", 0.5837, 0.5958, 0.8918], ["Ga", 0.4992, 0.7535, 0.5741], ["O", 0.43, 0.5824, 0.8486], ["Ga", 0.9705, 0.9662, 0.558], ["Ga", 0.1731, 0.1559, 0.6156], ["Ga", 0.058, 0.7198, 0.6809], ["O", 0.1743, 0.3224, 0.5842], ["O", 0.7773, 0.1239, 0.86], ["O", 0.3075, 0.7696, 0.9048], ["O", 0.6259, 0.2833, 0.6113], ["Ga", 0.0768, 0.4513, 0.9769], ["O", 0.7163, 0.4879, 0.6301], ["O", 0.2301, 0.0057, 0.2714], ["Ga", 0.2725, 0.4434, 0.6313], ["Ga", 0.4607, 0.0355, 0.682], ["O", 0.8304, 0.6481, 0.4752], ["O", 0.14, 0.4135, 0.3471], ["O", 0.1441, 0.216, 0.1611], ["O", 0.8642, 0.3142, 0.7636], ["Ga", 0.723, 0.1122, 0.0111], ["Ga", 0.1498, 0.1403, 0.3126], ["O", 0.4941, 0.099, 0.5101], ["Ga", 0.8448, 0.5117, 0.3726], ["Ga", 0.6427, 0.1368, 0.5439], ["O", 0.7937, 0.5741, 0.2237], ["O", 0.4686, 0.9742, 0.8441], ["O", 0.7911, 0.8769, 0.853], ["O", 0.2817, 0.2069, 0.3774], ["Ta", 0.4866, 0.7143, 0.2669], ["O", 0.4312, 0.9362, 0.0659], ["Ga", 0.3337, 0.4488, 0.8666], ["O", 0.3935, 0.6631, 0.117], ["Ga", 0.3077, 0.6806, 0.7628], ["Ga", 0.5332, 0.3161, 0.7346], ["O", 0.5874, 0.5332, 0.0412], ["Ta", 0.9507, 0.1869, 0.8392], ["O", 0.2553, 0.812, 0.4629], ["O", 0.5804, 0.7581, 0.9291], ["O", 0.7393, 0.589, 0.8299], ["Ga", 0.4451, 0.8447, 0.9315], ["O", 0.6391, 0.0198, 0.655], ["Ga", 0.286, 0.9909, 0.1203], ["Ga", 0.9552, 0.915, 0.8469], ["O", 0.5773, 0.1828, 0.0052], ["Ga", 0.8949, 0.6565, 0.8783], ["O", 0.8411, 0.1575, 0.0978], ["Ga", 0.9431, 0.9349, 0.2891], ["O", 0.6052, 0.7982, 0.1941], ["O", 0.4643, 0.315, 0.3745], ["O", 0.2015, 0.8481, 0.1224], ["O", 0.4781, 0.1743, 0.7811], ["Ga", 0.4373, 0.1512, 0.3718], ["O", 0.029, 0.6606, 0.1464], ["O", 0.3758, 0.655, 0.6152], ["Ga", 0.7121, 0.8268, 0.9889], ["O", 0.6277, 0.3587, 0.1743], ["O", 0.4954, 0.5375, 0.2668], ["O", 0.0136, 0.7679, 0.8454], ["O", 0.9656, 0.8082, 0.5744], ["Ga", 0.0587, 0.3591, 0.4742], ["O", 0.6414, 0.7348, 0.6475], ["O", 0.5171, 0.0765, 0.2579], ["Ga", 0.7573, 0.3559, 0.5425], ["O", 0.8444, 0.8535, 0.2058], ["O", 0.9079, 0.0075, 0.704], ["Ga", 0.2147, 0.8359, 0.3033], ["O", 0.1927, 0.5647, 0.0504], ["O", 0.9932, 0.0888, 0.2495], ["O", 0.38, 0.833, 0.2735], ["Ga", 0.252, 0.7146, 0.0488], ["O", 0.6135, 0.3951, 0.8462], ["Ta", 0.1181, 0.5426, 0.2234], ["Ga", 0.7504, 0.0022, 0.7587], ["O", 0.993, 0.0417, 0.9238], ["O", 0.7674, 0.3804, 0.0046], ["O", 0.1984, 0.7965, 0.7021], ["O", 0.9491, 0.5088, 0.9058]]}, "run_times": ["r²SCAN and HSE06 on the channel in our DFT code, 2 runs (3 to 12 atoms): 10 to 58 s each on 16 vCPUs (AMD EPYC).", "melt, quench and vibrations of the glass with PET-MAD, 6 runs (120 atoms): 2,611 to 5,065 s each on 4 vCPUs (AMD EPYC).", "r²SCAN relaxation of the glass in our DFT code, 6 runs (120 atoms): 136 to 478 s each on 16 vCPUs (AMD EPYC, Intel Xeon).", "levels of the glass in our DFT code, once with HSE06 and twice with dielectric-dependent PBE0, 6 runs (120 atoms): 366 to 683 s each on 16 vCPUs (AMD EPYC).", "melt and quench of the film with PET-MAD, 16 runs (152 atoms): 1,790 to 2,991 s each on 4 vCPUs (AMD EPYC).", "relaxation of the sheet on the film with PET-MAD and D3, 16 runs (188 atoms): 511 to 848 s each on 4 vCPUs (AMD EPYC).", "r²SCAN+rVV10 relaxation of the stack in our DFT code, 16 runs (188 atoms): 92 to 250 s each on 16 vCPUs (AMD EPYC, Intel Xeon)."]}